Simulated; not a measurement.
{"film": "amorphous In–Ga–Zn oxide (In:Ga:Zn = 2:1:3)", "defect": "an oxygen vacancy", "method": "Plane-wave PAW DFT in VASP 6.6.1, with the potentials In_d, Ga_d_GW, Zn, O and H, at 450 eV, in a periodic amorphous cell of about 72 metal atoms, made self-consistent at the one k-point (¼, ¼, ¼). Each run begins with a rough one in PBEsol, which in a charged cell gives a BRMIX warning, as it starts from neutral atoms. Every run is a single point at a structure that r²SCAN relaxed in our DFT code, in a cell that a learned potential had quenched. A defect's structure is a minimum from a search about one site. It needn't be the lowest there, nor its charge the stable one. The cell has one defect for about 100 O, and a uniform background cancels any charge. Its O are matched to the perfect film's by the least movement, which also names any vacant site, and a distance from the defect is from the nearest of that site and its H. r²SCAN and LAK are meta-GGAs, and HSE06 is a screened hybrid. A quadrupole coupling, as NMR sees it, is C_Q = eQV_zz/h, where V_zz is the largest principal value in size of the electric field gradient at the nucleus, with the atoms at rest and no spin. η is that tensor's asymmetry, from 0 to 1, and near 1 the sign of C_Q means little. Q is 2.85783 for ²H, −25.58 for ¹⁷O, 772 for ¹¹⁵In, 107 for ⁷¹Ga and 122 for ⁶⁷Zn, in mb (Pyykkö, Mol. Phys. 116, 1328, 2018), the last good to 8%. The cores are frozen, so their polarisation is left out. The atoms described are any H, any hydroxyl's O, the nearest metal to any H on metal and, where electrons are trapped, the nearby metal or pair of metals whose spheres gain most s electrons in r²SCAN. Beside an H, those must also match the metals that hold the electrons in our DFT code. If that leaves no O or no metal, the most changed one is added, which is that within 4 Å whose 1s level the defect moves most, up or down. In, Ga and Zn count as bonded to O within 2.65, 2.35 and 2.5 Å, and to H within 2.45, 2.2 and 2.25, and H to O within 1.3.", "film's_making": "The film is modelled by 7 cubic, periodic and stoichiometric cells of 162 atoms, with no surface and no hydrogen of their own. A learned potential cooled each from a melt, at 10 K/ps from 1,900 to 700 K, at no pressure. 3 more of this film's cells were dropped for beginning to crystallise. r²SCAN relaxed the cells to zero pressure, though a cube keeps a shear stress of about 1 GPa, and aged them: it put a vacancy (neutral, and +2) or a proton at each O, or a hydride beside each metal atom, relaxed, undid that and relaxed again, and kept any form that was over 0.04 eV lower with no O–O or metal–metal bond. A wider search can still find lower ones. A sputtered or ALD film isn't made so, and its structure may differ.", "known_errors": "Against PySCF's r²SCAN with all electrons in 11 small molecules, the gradients at In, Ga and Zn were on average 10 to 12% too small with the usual potentials, and 2 to 4% with semicore ones, which free the next s and p shells. With either they were about 4% too small at O, and 3% too large at H. In four cells of amorphous InGaZnO₄, semicore potentials raised In's by 10%, Ga's by 9% and Zn's by 4%. No value here is corrected for that. In five defects' cells with the usual potentials, a cutoff of 600 eV or four k-points moved an element's in r²SCAN by under 1% on average. No larger cell was tried, and no second code has repeated a film.", "lab_check": "Against seven measured couplings of Zn, Ga and O in crystalline oxides and hydroxides, r²SCAN's median miss was 20%, which misses our bar of 15%, LAK's 20% and HSE06's 18%. r²SCAN's were 20 to 26% too small at three Ga, 43% at the one Zn, and up to 17% too large at three O. With semicore potentials, which we tried afterwards, its median miss was 18%. We found none at In or H, or in a film.", "series": "Quadrupole couplings: oxygen vacancies in amorphous In–Ga–Zn oxide (In:Ga:Zn = 2:1:3)", "cell": {"name": "cell 6, site 136", "atoms_with_no_defect": "In24 Ga12 Zn36 O90", "side_Å": 12.56, "film's_density_g/cm³": 6.06}, "charge": "0", "metals_about_the_vacant_site_in_the_perfect_film": "InZn3", "atoms_within_4_Å_of_the_defect_or_described_below,_by_their_numbers_in_this_cell,_xyz_in_Å": "the vacant site: 0.00 0.00 0.00; In 14: 1.01 0.08 1.02; Zn 64: -1.10 1.60 -0.06; Zn 48: -0.89 -1.81 -0.25; Zn 67: 0.47 0.22 -2.10; O 132: -0.91 -1.22 -2.24; O 154: 0.29 1.62 2.45; O 83: 2.31 -0.65 -1.78; O 107: 2.01 -1.82 1.26; O 127: 2.86 1.11 0.73; O 155: -2.68 1.37 0.94; Zn 37: 2.08 -2.30 -0.63; O 82: 1.40 1.98 -2.09; O 109: -1.63 1.95 -1.95; O 143: -0.12 -0.98 3.05; O 148: 0.40 -3.19 -0.92; O 144: -0.52 3.51 0.26; O 90: -2.94 -2.03 -0.19; O 96: -1.09 -3.21 1.31; Zn 45: -3.62 -0.32 0.66; In 22: 3.26 1.36 -1.28; Ga 33: -0.43 0.65 3.87; Zn 59: -0.37 3.50 -1.80; In 0: -1.99 0.39 -3.44", "nuclei": [{"nucleus": "¹⁷O of atom 127", "is": "the most changed O within 4 Å", "neighbours_(and_how_many_O_each_metal_has)": "Zn at 1.91 Å (4 O), In at 2.06 Å (5 O), In at 2.14 Å (4 O)", "from_the_defect_Å": 3.15, "in_the_perfect_film": "Zn at 1.97 Å (4 O), In at 2.10 Å (5 O), In at 2.13 Å (6 O), Zn at 2.19 Å (5 O)", "moved_from_there_Å": 0.33, "in_the_perfect_film_in_r²SCAN": {"C_Q_MHz": 3.73, "η": 0.53}, "C_Q_MHz": {"r²SCAN": 4.87, "LAK": 4.53, "HSE06": 5.11}, "η": {"r²SCAN": 0.39, "LAK": 0.41, "HSE06": 0.4}}, {"nucleus": "¹¹⁵In of atom 14", "is": "a metal with a share of the trapped electrons", "neighbours": "O at 2.14, 2.16, 2.22 and 2.56 Å; nearest metal Zn at 2.81 Å", "from_the_defect_Å": 1.44, "in_the_perfect_film": "O at 2.08, 2.13, 2.14, 2.17, 2.31 and 2.50 Å; nearest metal Ga at 3.13 Å", "moved_from_there_Å": 0.69, "s_electrons_gained_in_r²SCAN": 0.15, "in_the_perfect_film_in_r²SCAN": {"C_Q_MHz": 162, "η": 0.72}, "C_Q_MHz": {"r²SCAN": 233, "LAK": 235, "HSE06": 245}, "η": {"r²SCAN": 0.87, "LAK": 0.95, "HSE06": 0.93}}], "other_atoms_within_4_Å": {"columns": "the atom (and its neighbours), its distance from the defect in Å, C_Q in MHz in the perfect film in r²SCAN, the same here in r²SCAN, LAK and HSE06, and η here in r²SCAN", "rows": ["Zn 64 (3 O, was 4 O) 1.94 15.0 -15.8 -15.6 -16.0 0.59", "Zn 48 (4 O, was 5 O) 2.04 11.4 22.7 22.4 22.3 0.13", "Zn 67 (4 O, was 5 O) 2.16 16.5 -23.9 -24.4 -24.6 0.77", "O 132 (In3Zn2) 2.71 -2.40 -2.19 -2.10 -2.27 0.10", "O 154 (InGa2) 2.95 4.81 4.37 4.12 4.58 0.40", "O 83 (InGaZn2) 2.99 2.07 -1.88 -1.84 -1.97 0.74", "O 107 (In2Zn2, was InZn2) 2.99 3.15 4.44 4.15 4.64 0.64", "O 155 (Zn4) 3.16 2.56 2.28 2.13 2.35 0.70", "Zn 37 (4 O) 3.17 16.0 16.3 16.5 16.6 0.40", "O 82 (In2Zn2) 3.20 -2.55 2.27 2.10 2.38 0.68", "O 109 (InZn3) 3.21 2.87 2.69 2.52 2.84 0.42", "O 143 (In2Ga2) 3.21 -3.51 -3.50 -3.32 -3.62 0.70", "O 148 (InZn3) 3.34 1.07 0.89 0.85 -0.95 0.95", "O 144 (InGaZn2) 3.55 4.37 4.57 4.31 4.73 0.40", "O 90 (In2Zn2) 3.58 -2.94 -2.87 -2.84 -2.88 0.09", "O 96 (InGaZn2) 3.63 -2.44 -2.22 -2.12 -2.34 0.62", "Zn 45 (4 O) 3.69 33.4 25.3 26.1 25.8 0.16", "In 22 (5 O) 3.75 121 -147 -145 -156 0.95", "Ga 33 (4 O) 3.95 14.5 13.0 13.2 13.4 0.42", "Zn 59 (5 O) 3.95 -31.3 -30.8 -31.3 -31.9 0.51", "In 0 (6 O) 3.99 -102 130 128 135 0.42"]}, "run_times": ["r²SCAN ground state, with core levels and field gradients, in VASP, 2 runs (161 to 162 atoms): 612 to 625 s each on 16 vCPUs (Intel Xeon).", "LAK ground state, with core levels and field gradients, in VASP (161 atoms): 784 s on 16 vCPUs (AMD EPYC).", "HSE06 ground state, with core levels and field gradients, in VASP (161 atoms): 3,648 s on 16 vCPUs (AMD EPYC)."]}